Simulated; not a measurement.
{"formula": "Hf2Cu", "space_group": "C2/m", "property": "plasma frequency and Fermi velocity", "method": {"name": "r²SCAN", "program": "The DFT code and BoltzTraP2 26.3.1", "known_error": "In our tests on 28 metals, its plasma frequencies missed the measured ones by 13% in the median and were mostly too high, most of all in the magnets Fe and FeSn, at 1.7 and 2.6 times the measured."}, "notes": ["BoltzTraP2 interpolated the bands from 3727 irreducible k-points. The sums over the Fermi surface are at 300 K, without spin–orbit coupling. The plasma frequency is Drude's, unscreened. All electrons are taken to have one mean free path λ, which isn't calculated. Correlations that make electrons heavier are left out."], "values": {"plasma_frequency_eV": 2.89, "rms_fermi_velocity_1e5_m_per_s": 2.76, "resistivity_times_mean_free_path_1e-16_ohm_m2": 17.9, "lowest_plasma_frequency_eV": 2.27, "highest_plasma_frequency_eV": 3.22, "resistivity_times_mean_free_path_along_best_axis_1e-16_ohm_m2": 14.8, "resistivity_times_mean_free_path_along_worst_axis_1e-16_ohm_m2": 27.5}, "structure": {"cell": {"a": 10.597, "b": 3.228, "c": 7.963, "beta": 124.33}, "sites": [["Hf", "4i", 0.0756, 0, 0.3392], ["Hf", "4i", 0.341, 0, 0.9383], ["Cu", "4i", 0.3672, 0, 0.3478]], "relaxed_in": "r²SCAN", "starting_structure": "a guess, made by putting other elements into another crystal's structure, and relaxing or resizing it with learned potentials"}, "ground_state": {"method": "r²SCAN", "program": "dft", "energy_above_hull_meV_per_atom": 72, "magnetic_order": "none"}, "notes_on_the_results": {"notes": ["The plasma frequency is 3.22 eV along b, 3.08 at 13° from a and 2.27 at 13° from the normal to the ab plane, with a root mean square of 2.89. On their own k-mesh, these sums have 0.78 states per eV and atom at the Fermi level.", "The resistivity times λ is 14.8 × 10⁻¹⁶ Ω m² along b, 15.6 at 6° from a and 27.5 at 6° from the normal to the ab plane, with a harmonic mean of 17.9.", "The remaining notes are on the crystal's structure and ground state.", "The crystal lies 72 meV per atom above another structure of this formula, a measured one (COD 1524980) in space group I4/mmm."]}, "run_times": {"this_property": ["r²SCAN single point with band energies (6 atoms, 400 k-points, bands at 205 k-points): 35 s on 4 vCPUs (Intel Xeon).", "r²SCAN single point with band energies, 8 runs (6 atoms, 400 k-points): from 8 s (bands at 518 k-points) to 37 s (bands at 1,242 k-points) on 16 vCPUs, summing to 2.6 min.", "BoltzTraP2, band interpolation and Boltzmann transport, 3 runs (6 atoms, 6 bands): from 3 s (205 irreducible k-points) to 10 s (1,326 irreducible k-points) on 4 vCPUs (AMD EPYC), summing to 17 s.", "BoltzTraP2, band interpolation and Boltzmann transport (6 atoms, 6 bands, 3,727 irreducible k-points): 40 s on 32 vCPUs (AMD EPYC).", "Together these used 67 vCPU-minutes."]}}